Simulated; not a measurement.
{"formula": "Er4RhIn", "space_group": "F-43m", "property": "electric field gradients and quadrupole couplings", "method": {"name": "r²SCAN", "program": "our DFT code", "known_error": "In our tests on 74 crystals, 83 quadrupole couplings of various elements lay typically 10% from the measured ones, and within 25% four times in five, though small ones can be far off."}, "notes": ["The gradients are for atoms at rest. Vzz is the tensor's principal value of largest size. A coupling is the size of eQVzz/h, for the isotope's tabulated quadrupole moment Q (Stone, IAEA, INDC(NDS)-0833, 2021). A site's number counts its element's sites in the structure's order.", "Spin–orbit coupling is left out, which can move the gradients at and beside In. In our tests it moved some heavy elements' by next to nothing, and Bi's in Bi₂Se₃ by over half.", "In our tests on five metals of lanthanides with 4f in the core, each relaxed in both codes, our DFT code's and VASP's gradients at atoms other than the lanthanide and Pt differed by up to a quarter, and small ones and their asymmetries by more.", "Any hyperfine field from the 4f moments of Er is left out.", "The remaining notes are on the crystal's structure and ground state.", "Er is calculated as trivalent, with its 4f electrons held in the core, so their moment and levels are left out. Its PAW file is pslibrary's, regenerated with an added f projector that was set by agreement with VASP."], "caution": "Some of these results are doubtful; see the notes after them.", "structure": {"cell": {"a": 13.449}, "sites": [["Er", "16e", 0.0992, 0.0992, 0.0992], ["Er", "24f", 0.3114, 0, 0], ["Er", "24g", 0.5606, 0.25, 0.25], ["Rh", "16e", 0.8922, 0.8922, 0.8922], ["In", "16e", 0.3331, 0.3331, 0.3331]], "relaxed_in": "r²SCAN", "starting_structure": "a calculated one from the Materials Project"}, "values": {"sites": {"Er1": {"Vzz_1e21_V_per_m2": null}, "Er2": {"Vzz_1e21_V_per_m2": null}, "Er3": {"Vzz_1e21_V_per_m2": null}, "Rh": {"Vzz_1e21_V_per_m2": 10.6, "asymmetry": 0.0}, "In": {"Vzz_1e21_V_per_m2": 11.0, "asymmetry": 0.0, "Vzz_axis": "along ⟨111⟩", "isotope": "115In", "quadrupole_coupling_size_MHz": 206, "highest_NQR_line_MHz": 34.3}}}, "ground_state": {"method": "r²SCAN", "program": "our DFT code", "energy_above_hull_meV_per_atom": 0, "magnetic_order_without_4f_moments": "none"}, "notes_on_the_results": {"notes": ["In 10²¹ V/m², Vzz comes out as −1.3 (asymmetry 0.00) at Er1, +4.73 (asymmetry 0.71) at Er2 and −10.2 (asymmetry 0.12) at Er3. That isn't given as a value, since the 4f electrons are frozen as a round shell, which leaves out their own gradient.", "Among the atoms of In, Vzz lies along 4 different directions.", "By Löwdin's projections, In's p orbital along the axis of Vzz holds 0.73 electrons, and the two across it 0.91 each on average. These counts move charge from anions to cations, so they compare only between sites with like neighbours, and to about 0.03 electron. In our tests an imbalance of under 0.2 electron followed the gradient poorly.", "At Rh, a coarser mesh of k-points may change the gradient by up to a quarter, or by 0.04 × 10²¹ V/m² where it is small."]}, "run_times": {"this_property": ["Our DFT code, r²SCAN single point with electric field gradients, 2 runs (24 atoms): 30 s (7×7×7 k-mesh) and 35 s (6×6×6 k-mesh) on 16 vCPUs (AMD EPYC).", "Our DFT code, r²SCAN single point (24 atoms, 6×6×6 k-mesh): 39 s on 16 vCPUs (AMD EPYC).", "Together these used 28 vCPU-minutes."]}}